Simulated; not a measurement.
{"formula": "Ba2YbBiO6", "space_group": "R-3", "property": "a calculation that gave no result", "of": {"calculation": "the electrons' response", "settings": {"functional": "hse06"}}, "method": {"name": "the electrons' response in HSE06, for the crystal as relaxed in r²SCAN", "program": "dft"}, "notes": ["The remaining notes are on the crystal's structure and ground state.", "r²SCAN binds trivalent Yb too weakly, by about 0.6 eV for each Yb atom beyond its usual error, and divalent YbCl₂ by 0.4, in our tests against measurement. It also puts Yb's filled 4f levels too high, which narrows the gap of a compound of divalent Yb or closes it.", "Beside the open 4f shell of trivalent Ce, Eu or Yb, the gap in r²SCAN usually opens at the 4f levels, and was 4 to 8 times too narrow in our tests on five oxides.", "With spin–orbit coupling a gap in r²SCAN is usually too narrow, so it needn't be nearer the real one than the gap without.", "r²SCAN can choose the wrong magnetic order, or give one to a crystal that really has none."], "structure": {"cell": {"a": 6.056, "c": 14.709}, "sites": [["Ba", "6c", 0, 0, 0.2504], ["Yb", "3a", 0, 0, 0], ["Bi", "3b", 0, 0, 0.5], ["O", "18f", 0.0079, 0.4654, 0.2486]], "relaxed_in": "r²SCAN", "starting_structure": "a calculated one from the Materials Project"}, "ground_state": {"method": "r²SCAN", "program": "dft", "energy_above_hull_meV_per_atom": 0, "magnetic_order": "antiferromagnetic"}, "notes_on_the_results": {"notes": ["The electrons did not reach self-consistency."]}, "run_times": {"this_calculation": ["HSE06 single point, with its SCF unconverged, 2 runs (20 atoms, 36 k-points, spin-polarised): 2.5 to 3.3 min each on 16 vCPUs (AMD EPYC)."]}}